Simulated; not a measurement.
{"step": "COOH* → CO2* + H*", "face": "Co(0001)", "about": "Part of a network of reactions for the thermal atomic layer deposition of Co on itself. The slab was cut from the crystal at rev-vdW-DF2's lattice (a = 2.478, c = 4.003 Å), and is 6.0 Å thick, with its lowest 50% of atoms held. It's a magnet in rev-vdW-DF2, with up to 1.7 μB on an atom, and the learned potentials that proposed its structures take no spin. In rev-vdW-DF2's tests of this slab with Cl, CO and an adatom, a finer k-mesh than the energies' moved an energy of adsorption by up to 0.02 eV (1.2%), a wider cell (where the site was the same) by 0.01 eV (0.7%), and more held layers by 0.02 eV (0.9%), where the percentages are of those energies' mean size. r²SCAN+rVV10 makes the clean slab a stronger magnet than rev-vdW-DF2 does (1.80 μB an atom against 1.67), and can stand apart on it: counted from CH₄ and H₂, it puts a C atom 0.67 eV higher, against at most 0.13 on the pure metals without spin.", "method": "Plane-wave PAW DFT in our DFT code. rev-vdW-DF2 made the structures and vibrations, from starts that learned potentials proposed, and r²SCAN+rVV10, optB88-vdW and RPBE are single points on those structures. optB88-vdW is close kin to rev-vdW-DF2, so their agreement shows little, and RPBE has no dispersion, so it binds large fragments too weakly. A star marks what is adsorbed. Each fragment is alone in its cell on a clean face, where a film that grows is crowded and rough. Energies are electronic, with no zero-point energy unless they say so. The slab is Co64, with its lowest 32 atoms held, in a cell of 0.85 nm² by 22.5 Å, with a dipole correction. Its k-mesh is 2×2 shifted for structures and 3×3 shifted for energies, which are extrapolated from a Gaussian smearing of 0.2 eV. Each energy had a search for lower electronic states. rev-vdW-DF2's also tested for a magnet, and the other methods have spin only where it found one. Wavenumbers are with the slab held still, so by the reduced mass the stretch of a bond to one of its atoms is too low, by up to about half where that atom is much the lighter. Reactants and products are each at their lowest found, and apart, from runs that aren't among those timed here. Atoms count as bonded within 1.22 times the sum of their covalent radii plus 0.1 Å, and hollows of different stacking aren't told apart.", "search": "The learned potential PET-MAD began 18 scans and 40 guesses with the bonds half made, and refined the lowest, which it also tried at 24 other places. Another learned potential climbed from 32 copies of the lowest tops. DFT tried 4 of the lowest paths, and a lower one may exist. Moves between sites and conformers are taken to be faster than the step. One calculator jumped between all these structures, which is the likely cause of any warning on its trajectory's energy.", "known_errors": ["Against 15 barriers of small molecules on Ru, Rh, Ir and NiAl, derived from measurements (three are those of functionals that match molecular beams, one of them RPBE), the mean absolute error was 0.41 eV (46% of the mean size) in rev-vdW-DF2, 0.50 (55%) in r²SCAN+rVV10, 0.35 (39%) in optB88-vdW and 0.16 (18%) in RPBE. On average rev-vdW-DF2 put the 7 from the gas 0.56 eV (77%) too low, the 5 splittings on the surface 0.29 eV (31%) too low and the 3 recombinations 0.28 eV (22%) too high. In rev-vdW-DF2, 29 differences between them of over 0.2 eV (0.87 on average) were 58% off, and 86% had the right sign. So rev-vdW-DF2 missed our pass mark (0.2 eV and 25%, with differences under 50% off and 85% right in sign). RPBE met it. Trends between faces are barely tested. No measured case had a halogen, a precursor or a large ligand, or was on Mo or a silicide.", "A random 162 steps were searched again on PET-MAD alone, about three times as hard and from another seed. In rev-vdW-DF2 its top was over 0.1 eV lower (about 14% of a typical barrier) in 24, and that much higher in 11. Only 10 of the lower ones were converged saddles that lead to the products, and those were at most 0.5 eV lower.", "As a test of the program alone, VASP made r²SCAN+rVV10 single points on the same structures for 1099 steps of smaller fragments without spin. Its barriers differed from our DFT code's by a mean 0.004 eV (0.6% of their mean size), and by at most 0.03."], "outcome": "The top is a saddle that was converged on DFT's forces, with a negative curvature along its mode. DFT relaxations from its two sides gave the structures before and after it. Those could stop at 0.05 eV/Å, so either may be a shelf and no true minimum.", "top_above_the_reactants_eV": {"rev-vdW-DF2": 0.99, "r²SCAN+rVV10": 1.16, "optB88-vdW": 1.02, "RPBE": 0.99, "range": "0.17 eV, 16% of their mean size (0.17 eV without RPBE)"}, "reaction_energy_eV": {"rev-vdW-DF2": -0.15, "r²SCAN+rVV10": -0.12, "optB88-vdW": -0.21, "RPBE": -0.69, "range": "0.57 eV, 195% of their mean size (0.09 eV without RPBE)", "signs": "agree"}, "rates": {"about": "By transition-state theory, at kT/h over the highest in free energy of the top and the two sides, with no tunnelling, diffusion or count of equivalent paths. Where two fragments meet, a constant is per site, and is to be multiplied by both coverages. The adsorbate's atoms vibrate harmonically on a rigid slab, with imaginary modes and those under 50 cm⁻¹ raised to that, which understates the entropy of what is loosely bound.", "°C": [200, 300, 400], "forward": {"rev-vdW-DF2_zero_point_change_to_the_top_eV": -0.23, "rev-vdW-DF2_prefactor_over_the_top_at_300_°C_per_s": "1.5e+13", "log10_rate_constant_per_s": {"rev-vdW-DF2": [4.9, 6.5, 7.5], "r²SCAN+rVV10": [3.1, 5.0, 6.3], "optB88-vdW": [4.7, 6.2, 7.3], "RPBE": [4.9, 6.4, 7.5], "range": [1.8, 1.5, 1.2], "range_without_RPBE": [1.8, 1.5, 1.2]}}, "backward": {"rev-vdW-DF2_zero_point_change_to_the_top_eV": -0.11, "rev-vdW-DF2_prefactor_over_the_top_at_300_°C_per_s": "2.0e+11", "log10_rate_constant_per_s": {"rev-vdW-DF2": [0.3, 2.3, 3.6], "r²SCAN+rVV10": [-1.2, 1.0, 2.6], "optB88-vdW": [-0.6, 1.5, 3.0], "RPBE": [-5.4, -2.5, -0.4], "range": [5.7, 4.8, 4.0], "range_without_RPBE": [1.5, 1.3, 1.0]}}}, "in_rev-vdW-DF2": {"apart": {"COOH*": "O to 2 Co; C to 1 Co", "H*": "H to 3 Co", "CO2*": "no bond to the slab"}, "along_the_path": {"before": {"eV_against_the_top_on_the_structures_mesh": -0.98, "parting_O3–H4_Å": 0.98, "bonded": "O to 1 Co; C to 1 Co"}, "top": {"eV_against_the_top_on_the_structures_mesh": 0.0, "parting_O3–H4_Å": 1.42, "bonded": "O to 1 Co; C to 1 Co"}, "after": {"eV_against_the_top_on_the_structures_mesh": -1.05, "parting_O3–H4_Å": 3.03, "bonded": "O to 1 Co; C to 3 Co; O to 2 Co; H to 3 Co"}}, "at_the_top": {"bonds_to_the_slab_Å": {"O1–Co(s)": [2.05], "C2–Co(s)": [1.9]}, "own_bonds_Å": {"O1–C2": 1.26, "C2–O3": 1.28}, "bader_charge_e": -0.62, "bader_charges_e": {"O1": -1.09, "C2": 1.35, "O3": -1.0, "H4": 0.12}, "work_function_eV": {"clean": 5.21, "with_it": 5.72}, "d_band_centre_of_the_bonded_atoms_when_clean_eV": -1.39, "moment_of_the_cell_μB": {"clean": 106.89, "with_it": 105.72}, "largest_move_of_a_slab_atom_Å": 0.11, "wavenumbers_cm-1": "1416i 48 88 139 262 315 426 521 704 954 1164 1508", "structure_Å": "O1 0.00 0.00 2.07; C2 0.53 -1.10 1.76; O3 0.82 -2.09 2.51; H4 1.19 -2.90 1.41; Co(s) -0.15 0.58 0.11; Co(s) 1.10 -1.59 0.02"}}, "run_times": ["a search for a fragment's poses with the learned potential PET-MAD (68 atoms): 439 s on 16 vCPUs (AMD EPYC).", "a search for a step's saddles with the learned potential PET-MAD (68 atoms): 625 s on 16 vCPUs (Intel Xeon).", "rev-vdW-DF2 search for a saddle and its ends in our DFT code, with the learned potential PET-MAD choosing the steps, 2 runs (68 atoms): 727 to 1,201 s each on 16 vCPUs (AMD EPYC).", "rev-vdW-DF2 relaxation of a slab in our DFT code (64 atoms): 82 s on 16 vCPUs (Intel Xeon).", "rev-vdW-DF2 single point on a slab in our DFT code, with a search for lower electronic states, 3 runs (64 to 68 atoms): 138 to 306 s each on 16 vCPUs (Intel Xeon).", "r²SCAN+rVV10 single point on a slab in our DFT code, with a search for lower electronic states, 2 runs (64 to 68 atoms): 241 to 346 s each on 16 vCPUs (AMD EPYC).", "optB88-vdW single point on a slab in our DFT code, with a search for lower electronic states, 2 runs (64 to 68 atoms): 151 to 277 s each on 16 vCPUs (AMD EPYC, Intel Xeon).", "RPBE single point on a slab in our DFT code, with a search for lower electronic states, 2 runs (64 to 68 atoms): 124 to 195 s each on 16 vCPUs (AMD EPYC).", "searches for saddles and their ends with a learned potential, and not DFT (68 atoms): 8 s on one shared H100.", "rev-vdW-DF2 force constants of an adsorbate by finite differences in our DFT code (68 atoms): 1,213 s on 16 vCPUs (Intel Xeon)."]}